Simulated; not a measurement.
{"property": "XPS core-level shifts at a defect", "host": "bulk hexagonal BN", "formula": "BN", "space_group": "P6_3/mmc", "defect": "N on a site of B", "symbol": "N_B(0)", "charge": 0, "series": ["Core-level shifts of the host's atoms around native defects in bulk hexagonal BN"], "method": "Every value is calculated by DFT, and not measured, in the plane-wave PAW program VASP 6.6.1. The cell has 168 sites, on the measured lattice (Wyckoff, Crystal Structures, volume 1, 1963), with one mean-value k-point, a cutoff of 410 eV and the PAW files B_GW and N. The start is the lowest state of this charge in an earlier search of many sites, shapes and spins, in r²SCAN and HSE06. Its relaxation is in the meta-GGA r²SCAN, as a closed shell. That state's bonds, charges and core levels are used to choose at most three atoms, within 5.5 Å of the defect. On that structure, r²SCAN, the screened hybrid HSE06 and the GGA PBEsol give each one's binding energy as the difference of two total energies (ΔSCF), without and with a whole core hole. Its electron leaves the cell, the valence electrons relax, and the atoms and the other core electrons are held. The hole has no spin, and there is no spin–orbit coupling. Such an energy holds a constant of the PAW file, so only its shift is given, from a reference in the same supercell. Our own code aligns each cell with the perfect one by its far atoms' core levels, and takes out the potential of a charged defect's images, as Kumagai and Oba's point charges (Phys. Rev. B 89, 195205) in the crystal's calculated static permittivity. Bader charges are from critic2, with the smooth valence density summed in the whole density's basins, so they can differ from all-electron ones. The warm-ups start from neutral atoms' density, which in a charged cell draws a harmless warning from VASP's mixer (BRMIX).", "definitions": "A positive shift is to a higher binding energy. It's that between two peaks of one sample, with one Fermi level, in the limit of few defects. A defect that moves the Fermi level also moves all the peaks together, which isn't counted. A charged defect's own potential is counted, with no screening by free carriers or by a nearby defect of the other sign. The initial-state part is from the Kohn–Sham core level in the ground state, and the screening part is the rest, which is negative where the electrons screen the hole better than at the reference. The final state is the one that an SCF with a closed shell reached, and there are no satellites, widths or intensities. Few atoms lie beside a dilute defect, so a shift doesn't show that its peak could be seen. A small v is a vacancy.", "lab_check": "This method missed its lab check, whose mark was a mean miss of 25%. On 36 shifts of a host's atom with one or two known bonds changed, r²SCAN's mean miss was 0.63 eV, or 56% of the measured shifts' mean size (59% in HSE06 and 52% in PBEsol). Of the 34 that were measured at 0.3 eV or more, it gave 33 the right sign and 1 almost no shift, but it gave the smaller shift of Si–H in silicon the wrong sign. All are lines of O, C, Si, Ge or As, so no metal's line was checked, and none was measured at a lone defect in a bulk crystal. They are of the same bond at a surface, at an interface or in a film, where its strain, screening and charge differ. Our shift was too large in 13 of the 14 where our defect was charged (mostly O–H), and too small in 15 of the 22 where it was neutral. On 6 shifts between two forms of a guest, mostly in heavily doped or implanted samples, r²SCAN's mean miss was 2.55 eV (89%), with every sign right. Most of that miss is from two shifts in SiO₂ between forms of opposite charge, which it made about 2.5 times too large.", "known_error": "In our tests in r²SCAN, a cell about twice as large moved 35 shifts at 16 charged defects by a mean 0.02 eV (1.5% of their mean size) and at most 0.08, and 12 shifts at 6 neutral ones by a mean 0.04 eV (6%) and at most 0.15, at a deep defect in silicon. A cutoff of 600 eV with harder PAW files for the light elements moved 20 shifts by a mean 0.01 eV (0.7%). Like atoms' core levels in the perfect cells differ by up to 0.04 eV, and mostly by under 0.01, so a shift of under 0.1 eV means little. Searching 61 defects again, with three times the random moves, found a lower state at 7 of their 183 stable charges (4%).", "notes": ["In our test on one pair of gas molecules, the frozen core of this PAW file for B made the B 1s shift 7% larger than all-electron ΔSCF's in PySCF."], "lines": [{"line": "N 1s", "atom": "N1", "which": "part of the defect itself, on no site of N's own or sharing one", "neighbours_in_r²SCAN": "3 N at 1.48 Å", "Bader_charge_in_r²SCAN_e": 0.0, "against": "the line of N in the perfect crystal", "shift_eV": {"r²SCAN": 3.6, "HSE06": 3.68, "PBEsol": 3.58}, "agreement_between_methods": "The three methods agree on the sign. They span 0.10 eV, or 3% of their mean size.", "parts_in_r²SCAN_eV": {"initial_state": 3.87, "screening": -0.27}, "alignment_and_images_included_in_r²SCAN_eV": -0.01, "reference_sites_in_r²SCAN": [{"neighbours": "3 B at 1.45 Å", "Bader_charge_e": -2.22}]}, {"line": "B 1s", "atom": "B7", "which": "of the B at and around the defect, the one with the largest initial-state shift, which is on or near a site of its own, 2.5 Å from the nearest part of the defect", "neighbours_in_r²SCAN": "3 N at 1.44 to 1.45 Å", "Bader_charge_in_r²SCAN_e": 2.21, "against": "the line of B in the perfect crystal", "shift_eV": {"r²SCAN": 0.1, "HSE06": 0.12, "PBEsol": 0.11}, "agreement_between_methods": "The three methods don't settle the sign, as at least one is within 0.1 eV of zero. They span 0.02 eV, or 18% of their mean size.", "parts_in_r²SCAN_eV": {"initial_state": 0.2, "screening": -0.1}, "alignment_and_images_included_in_r²SCAN_eV": -0.01, "reference_sites_in_r²SCAN": [{"neighbours": "3 N at 1.45 Å", "Bader_charge_e": 2.22}]}, {"line": "N 1s", "atom": "N14", "which": "of the N at and around the defect, the one with the largest negative initial-state shift, which is on or near a site of its own, 3.0 Å from the nearest part of the defect", "neighbours_in_r²SCAN": "3 B at 1.44 Å", "Bader_charge_in_r²SCAN_e": -2.21, "against": "the line of N in the perfect crystal", "shift_eV": {"r²SCAN": -0.17, "HSE06": -0.17, "PBEsol": -0.14}, "agreement_between_methods": "The three methods agree on the sign. They span 0.03 eV, or 19% of their mean size.", "parts_in_r²SCAN_eV": {"initial_state": -0.17, "screening": 0.0}, "alignment_and_images_included_in_r²SCAN_eV": -0.01, "reference_sites_in_r²SCAN": [{"neighbours": "3 B at 1.45 Å", "Bader_charge_e": -2.22}]}], "structure_in_r²SCAN": {"shape": "One N lies 0.43 Å from a 3-fold site of B, with 3 N at 1.48 Å.", "largest_force_eV_per_Å": 0.03, "triplet_above_the_closed_shell_at_this_structure_and_k_point_eV": 3.93, "nearest_and_most_shifted_atoms": {"columns": "atom, x, y and z (Å from the defect's middle), Bader charge (e), and initial-state shift (eV; B 1s and N 1s) from its own site in the perfect crystal, or for one of the defect's own atoms from its reference", "rows": ["N1 0.000 0.000 0.000 +0.00 +3.87", "N2 1.214 -0.701 -0.462 -1.48 +1.40", "N3 -1.214 -0.701 -0.461 -1.48 +1.40", "N4 0.000 1.402 -0.464 -1.48 +1.39", "B5 2.477 0.011 -0.440 +2.21 +0.19", "B6 -2.477 0.011 -0.438 +2.21 +0.19", "B7 -1.230 -2.151 -0.438 +2.21 +0.20", "B8 1.230 -2.151 -0.439 +2.21 +0.20", "B9 -1.247 2.142 -0.440 +2.21 +0.20", "B10 1.247 2.142 -0.441 +2.21 +0.20", "N11 2.501 1.446 -0.393 -2.22 +0.05", "N12 -2.502 1.446 -0.391 -2.22 +0.05", "N13 0.000 -2.891 -0.390 -2.22 +0.05", "N14 -0.005 -0.019 3.020 -2.21 -0.17", "B15 -0.005 1.422 2.957 +2.22 -0.08", "B16 1.243 -0.740 2.958 +2.22 -0.08"]}, "primitive_cell_Å": ["2.5040 0.0000 0.0000", "-1.2520 2.1685 0.0000", "0.0000 0.0000 6.6610"], "supercell_matrix": [[-2, 3, -1], [-2, 3, 1], [5, 3, -1]], "nearest_image_Å": 12.8}, "run_times": ["r²SCAN relaxation in VASP, with core levels and a triplet's single point (168 atoms): 482 s on 16 vCPUs (Intel Xeon).", "r²SCAN relaxation of the perfect cell in VASP, with core levels (168 atoms): 107 s on 16 vCPUs (AMD EPYC).", "r²SCAN single point in VASP, and its Bader charges in critic2, 2 runs (168 atoms): 143 to 213 s each on 16 vCPUs (AMD EPYC).", "r²SCAN single points without a core hole and with each, in VASP, from a semilocal warm-up, 3 runs (168 atoms): 311 to 498 s each on 16 vCPUs (AMD EPYC, Intel Xeon).", "HSE06 single point without a core hole, in VASP, from a semilocal warm-up, 2 runs (168 atoms): 457 to 569 s each on 16 vCPUs (AMD EPYC, Intel Xeon).", "HSE06 single point with a core hole, in VASP, from a semilocal warm-up, 5 runs (168 atoms): 361 to 578 s each on 16 vCPUs (AMD EPYC).", "PBEsol single points without a core hole and with each, in VASP, from a semilocal warm-up, 3 runs (168 atoms): 134 to 183 s each on 16 vCPUs (AMD EPYC).", "PBEsol single point without a core hole, in VASP, from a semilocal warm-up (168 atoms): 57 s on 16 vCPUs (AMD EPYC)."]}